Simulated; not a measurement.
{"formula": "La3Pt5Al6", "space_group": "Pmmn", "property": "electric field gradients and quadrupole couplings", "method": {"name": "r²SCAN", "program": "dft", "known_error": "These runs use's own PAW data, which differ from the ground state's."}, "notes": ["The gradients are for atoms at rest. Vzz is the tensor's principal value of largest size. A coupling is the size of eQVzz/h, for the isotope's tabulated quadrupole moment Q (Stone, IAEA, INDC(NDS)-0833, 2021). A site's number counts its element's sites in the structure's order.", "Spin–orbit coupling is left out, which can move the gradients at and beside Pt. In our tests it moved some heavy elements' by next to nothing, and Bi's in Bi₂Se₃ by over half."], "caution": "Some of these results are doubtful; see the notes after them.", "structure": {"origin_choice": 2, "cell": {"a": 4.308, "b": 12.975, "c": 9.692}, "sites": [["La", "2a", 0.25, 0.25, 0.239], ["La", "4e", 0.25, 0.5524, 0.2538], ["Pt", "2a", 0.25, 0.25, 0.6961], ["Pt", "4e", 0.25, 0.1352, 0.9617], ["Pt", "4e", 0.25, 0.5937, 0.6264], ["Al", "2b", 0.25, 0.75, 0.0739], ["Al", "2b", 0.25, 0.75, 0.4619], ["Al", "4e", 0.25, 0.0988, 0.5174], ["Al", "4e", 0.25, 0.5669, 0.921]], "relaxed_in": "r²SCAN", "starting_structure": "a calculated one from the Alexandria database"}, "values": {"sites": {"La1": {"Vzz_1e21_V_per_m2": -4.98, "asymmetry": 0.75, "isotope": "139La", "quadrupole_coupling_size_MHz": 24.8, "highest_NQR_line_MHz": 5.0}, "La2": {"Vzz_1e21_V_per_m2": 11.3, "asymmetry": 0.64, "isotope": "139La", "quadrupole_coupling_size_MHz": 56.4, "highest_NQR_line_MHz": 11.6}, "Pt1": {"Vzz_1e21_V_per_m2": -5.01, "asymmetry": 0.37, "Vzz_axis": "along b"}, "Pt2": {"Vzz_1e21_V_per_m2": 23.7, "asymmetry": 0.38, "Vzz_axis": "at 75° to its shortest bond (to Al)"}, "Pt3": {"Vzz_1e21_V_per_m2": 15.0, "asymmetry": 0.63, "Vzz_axis": "towards a neighbouring Al"}, "Al1": {"Vzz_1e21_V_per_m2": 3.56, "asymmetry": 0.5, "isotope": "27Al", "quadrupole_coupling_size_MHz": 12.6, "highest_NQR_line_MHz": 3.62}, "Al2": {"Vzz_1e21_V_per_m2": 0.78, "asymmetry": 0.77, "isotope": "27Al", "quadrupole_coupling_size_MHz": 2.75, "highest_NQR_line_MHz": 0.756}, "Al3": {"Vzz_1e21_V_per_m2": 2.05, "asymmetry": 0.61, "isotope": "27Al", "quadrupole_coupling_size_MHz": 7.28, "highest_NQR_line_MHz": 2.05}, "Al4": {"Vzz_1e21_V_per_m2": 1.37, "asymmetry": 0.61, "isotope": "27Al", "quadrupole_coupling_size_MHz": 4.87, "highest_NQR_line_MHz": 1.37}}}, "ground_state": {"method": "r²SCAN", "program": "dft", "energy_above_hull_meV_per_atom": 61, "magnetic_order": "none"}, "notes_on_the_results": {"notes": ["At Pt1, a coarser mesh of k-points changes the gradient by 10%.", "By Löwdin's projections in the DFT code, Pt1's d orbitals hold 8.98 electrons, and dxy + dx²−y² − (dxz + dyz)/2 − dz² is 0.00, with z along the axis of Vzz; Pt2's d orbitals hold 9.00 electrons, and dxy + dx²−y² − (dxz + dyz)/2 − dz² is −0.04, with z along the axis of Vzz; Pt3's d orbitals hold 8.99 electrons, and dxy + dx²−y² − (dxz + dyz)/2 − dz² is −0.03, with z along the axis of Vzz. These counts move charge from anions to cations, so they compare only between sites with like neighbours, and to about 0.03 electron. A positive imbalance makes Vzz more positive, but uneven p orbitals, which aren't counted, often outweigh it.", "The gradient at Pt1, Pt2 and Pt3 is what is left of large parts that cancel.", "At La1, La2, Al1, Al2, Al3 and Al4, a coarser mesh of k-points may change the gradient by up to a quarter, or by 0.04 × 10²¹ V/m² where it is small.", "We haven't compared a gradient at Pt1, Pt2 and Pt3 with measurement, so the known error doesn't cover it."]}, "run_times": {"this_property": ["r²SCAN single point with electric field gradients (28 atoms, 192 k-points): 1.7 min on 4 vCPUs (Intel Xeon).", "r²SCAN single point with electric field gradients on a coarser k-mesh as a check (28 atoms, 120 k-points): 2.2 min on 4 vCPUs (Intel Xeon).", "r²SCAN single point (28 atoms, 162 k-points): 46 s on 16 vCPUs (Intel Xeon).", "Together these used 28 vCPU-minutes."]}}